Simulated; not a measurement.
{"material": "Hf0.5Zr0.5O2 with Ca on 6.25% of the cation sites and compensating vacancies on 3.12% of the O sites, stress-free", "series": ["Hf0.5Zr0.5O2 with 2 X on cation sites and 2 anion vacancies, in a cell of 32 formula units, stress-free: the element X changes", "Hf0.5Zr0.5O2 with n Ca on cation sites and n anion vacancies, in a cell of 32 formula units, stress-free: the number n changes", "Fluorite oxides with 2 Ca on cation sites and 2 anion vacancies, in a cell of 32 formula units, stress-free: the host changes"], "method": "Plane-wave PAW DFT in our DFT code, with static nuclei, in a neutral periodic cell of 32 formula units, Hf15Zr15Ca2O62. Structures were searched with the learned potential PET-MAD, which also proposed the steps, and relaxed on r²SCAN+rVV10's forces at the k-point (¼, ¼, ¼). Values in r²SCAN, PBEsol and LDA are each relaxed again in that functional, on its own lattice, and HSE06's are single points on the r²SCAN+rVV10 structures. Energies, gaps and charges are taken on four k-points that include Γ, after a search for lower electronic states, which also tries spin in the main method, and in the others if the gap is narrow. A gap is between the last filled and the first empty level there, a defect's included. The smooth cutoff is centred at 570 eV, or 510 eV in HSE06. The cell's edges are free and its angles held. The polar phase's long axis is a, its polar and spacer layers alternate along b, and its polar axis is c. Space groups are those of the pure oxides. The starting state was tested for a plateau by relaxing its atoms further, towards 0.001 eV/Å, and then its cell if they moved, and any fall of over 0.5 meV per formula unit was kept. The reversed states and any minimum on a route weren't tested so. The cations are in one fixed quasi-random arrangement. Coordinations are Hoppe's effective ones, with their weighted bond lengths. The dopants' and vacancies' sites aren't searched again in the reversed state, so it can differ in energy. Uniform reversal is a climbing elastic band on which the rows of anions along c are held in step, as is the ions' net shift along a and b. The atoms are otherwise free. A barrier is its top over the starting state. That top wasn't tested for a second unstable direction, so a lower way may lie beside it. The polarisation is half the charge that a reversal moves along c, by Berry phases. Those phases, and the images' and the reversed state's energies, are at (¼, ¼, ¼). The steepest slope is the field along c at which the band's own path would run downhill throughout. Nothing is relaxed in a field, so it only estimates the intrinsic coercive field. Real films switch by nuclei and moving walls, at lower fields. The free path holds no atoms, and its barrier depends on the cell's size. It was searched with PET-MAD, on which its way between the saddles rests. The other methods have only the saddle that is highest in the main one.", "known_errors": ["The checks against measurements give mean differences, for r²SCAN+rVV10 unless another method is named. Our marks were set beforehand. A value's is in brackets, and changes between compositions or stresses have to be within 50% of their size, with 80% going the right way.", "The polarisation by the tetragonal route, against spontaneous ones inferred from Y-doped HfO2 films: 12% off on 3 values (mark 20%). This met our marks.", "That polarisation, against √3 times the remanent one of (111) HfO2 films with Ce, Y or Zr: 2.1 times as large on 5 values (mark 20%); the changes are 46% off; 2 of 2 go the right way. This missed our marks. A remanent value counts only the part of a film that is polar and switches.", "The steepest slope of a uniform reversal's energy against its polarisation, on the route where it's least, against the coercive fields along c of (111) HfO2 films with Ce, Y or Zr: 7.7 times as large on 5 values (mark 50%). This missed our marks. Films switch by nuclei and moving walls.", "Barriers have no measured values. Other dopants weren't checked, nor the effects of vacancies or strain.", "VASP's r²SCAN+rVV10 differs by 4% on 22 barriers (of 74 meV per formula unit on average).", "In undoped crystals, on 24 barriers (of 106 meV per formula unit on average), the differences from the RPA are 5% for r²SCAN+rVV10, 7% for r²SCAN, 5% for PBEsol, 9% for LDA and 12% for HSE06.", "The free path is searched twice, the second time harder, and the lower sound one is kept. ", "Our DFT code warns that the Berry phases' mesh is coarse, but 2×2×4 k-points changed 15 polarisations by 0.3% at most.", "Another quasi-random arrangement of the dopants changed 48 uniform barriers by 11% on average, and 37 meV per formula unit at most."], "starting_state": {"r²SCAN+rVV10": {"a_b_c_A": [5.257, 5.045, 5.103], "volume_per_cation_site_A3": 33.84, "by_element": {"Ca": {"coordination": 5.9, "bond_A": 2.309, "bader_charge_e": 1.58}, "Hf": {"coordination": 6.6, "bond_A": 2.125, "bader_charge_e": 2.72}, "Zr": {"coordination": 6.5, "bond_A": 2.138, "bader_charge_e": 2.68}, "O": {"coordination": 3.4, "bond_A": 2.136, "bader_charge_e": -1.36}}, "mean_anion_shifts_from_fluorite_A": {"tetragonal_along_a": 0.335, "polar_along_c": 0.263, "antipolar_along_c": 0.261}}, "gap_eV": {"r²SCAN+rVV10": 3.95, "HSE06": 5.09}}, "uniform_reversal": {"by the tetragonal structure": {"motion": "The threefold oxygens go back through their fluorite sites, and the same layers end polar.", "barrier_meV_per_formula_unit": {"r²SCAN+rVV10": 46.2, "r²SCAN": 46.5, "PBEsol": 43.5, "HSE06": 45.0}, "polarisation_uC_per_cm2": {"r²SCAN+rVV10": 43.4, "r²SCAN": 42.2, "PBEsol": 44.4, "LDA": 45.4}, "steepest_slope_as_a_field_there_and_back_MV_per_cm": {"r²SCAN+rVV10": [11.6, 9.3], "r²SCAN": [11.5, 8.0], "PBEsol": [11.4, 8.8], "LDA": [15.7, 10.7]}, "reversed_state's_energy_meV_per_formula_unit": {"r²SCAN+rVV10": 40.1, "r²SCAN": 38.5, "PBEsol": 36.1, "LDA": 36.5}, "r²SCAN+rVV10": {"tetragonal_minimum": "a distorted one, in which only 53% of the Hf and Zr that could have eight bonds keep them", "anions'_mean_travel_against_the_cations_A": 0.48, "effective_charge_of_an_anion_over_that_travel_e": -1.97, "images": {"charge_switched_uC_per_cm2": [0.0, 6.9, 14.3, 23.3, 29.5, 36.3, 42.4, 47.2, 54.2, 63.5, 73.8, 80.3, 86.7], "energy_meV_per_formula_unit": [0.0, 10.9, 26.7, 33.4, 28.9, 16.5, 8.9, 15.2, 28.5, 40.5, 46.2, 43.7, 40.1], "largest_force_left_eV_per_A": 0.04}}, "top": {"r²SCAN+rVV10": {"a_b_c_A": [5.215, 5.083, 5.098], "volume_per_cation_site_A3": 33.79, "by_element": {"Ca": {"coordination": 6.2, "bond_A": 2.293, "bader_charge_e": 1.58}, "Hf": {"coordination": 6.4, "bond_A": 2.12, "bader_charge_e": 2.72}, "Zr": {"coordination": 6.5, "bond_A": 2.146, "bader_charge_e": 2.69}, "O": {"coordination": 3.3, "bond_A": 2.139, "bader_charge_e": -1.36}}, "mean_anion_shifts_from_fluorite_A": {"tetragonal_along_a": 0.278, "polar_along_c": -0.139, "antipolar_along_c": -0.121}}, "gap_eV": {"r²SCAN+rVV10": 4.18, "HSE06": 5.31}}}, "with the layers changing roles": {"motion": "The spacer layers turn polar as the polar ones turn into spacers. Halfway is the Pbcn structure, or the tetragonal one where the antipolar shift vanishes.", "barrier_meV_per_formula_unit": {"r²SCAN+rVV10": 54.5, "r²SCAN": 53.7, "PBEsol": 52.7, "HSE06": 51.8}, "polarisation_uC_per_cm2": {"r²SCAN+rVV10": 44.4, "r²SCAN": 42.6, "PBEsol": 44.8, "LDA": 46.7}, "steepest_slope_as_a_field_there_and_back_MV_per_cm": {"r²SCAN+rVV10": [7.7, 3.8], "r²SCAN": [8.0, 4.0], "PBEsol": [7.6, 3.4], "LDA": [9.5, 2.6]}, "reversed_state's_energy_meV_per_formula_unit": {"r²SCAN+rVV10": 44.1, "r²SCAN": 42.1, "PBEsol": 44.0, "LDA": 47.3}, "antipolar_shift_near_halfway_A": {"r²SCAN+rVV10": 0.05, "r²SCAN": 0.05, "PBEsol": 0.05, "LDA": 0.04}, "r²SCAN+rVV10": {"anions'_mean_travel_against_the_cations_A": 0.49, "effective_charge_of_an_anion_over_that_travel_e": -1.97, "images": {"charge_switched_uC_per_cm2": [0.0, -0.9, 0.7, 0.6, 0.7, -0.2, -0.4, 1.6, 3.4, 6.0, 10.3, 16.3, 24.7, 35.5, 50.8, 61.8, 69.3, 80.3, 88.7], "energy_meV_per_formula_unit": [0.0, 0.1, 0.1, 0.1, 0.1, 0.0, 0.0, 0.5, 1.9, 5.2, 12.0, 20.9, 28.0, 29.5, 36.8, 51.5, 54.6, 49.1, 44.1], "largest_force_left_eV_per_A": 0.04}}, "top": {"r²SCAN+rVV10": {"a_b_c_A": [5.223, 5.092, 5.097], "volume_per_cation_site_A3": 33.89, "by_element": {"Ca": {"coordination": 6.3, "bond_A": 2.313, "bader_charge_e": 1.58}, "Hf": {"coordination": 6.3, "bond_A": 2.116, "bader_charge_e": 2.72}, "Zr": {"coordination": 6.4, "bond_A": 2.139, "bader_charge_e": 2.69}, "O": {"coordination": 3.3, "bond_A": 2.135, "bader_charge_e": -1.36}}, "mean_anion_shifts_from_fluorite_A": {"tetragonal_along_a": 0.289, "polar_along_c": -0.114, "antipolar_along_c": 0.143}}, "gap_eV": {"r²SCAN+rVV10": 4.14, "HSE06": 5.26}}}, "across the cation planes": {"motion": "The threefold oxygens go on through a plane of cations, by the Pbcm structure. That moves charge the opposite way to the other two routes.", "barrier_meV_per_formula_unit": {"r²SCAN+rVV10": 142.1, "r²SCAN": 151.2, "PBEsol": 142.2, "LDA": 142.4, "HSE06": 166.7}, "polarisation_uC_per_cm2": {"r²SCAN+rVV10": 64.1, "r²SCAN": 65.0, "PBEsol": 63.9, "LDA": 64.2}, "steepest_slope_as_a_field_there_and_back_MV_per_cm": {"r²SCAN+rVV10": [17.8, 17.9], "r²SCAN": [18.5, 18.6], "PBEsol": [18.1, 18.1], "LDA": [18.5, 18.6]}, "reversed_state's_energy_meV_per_formula_unit": {"r²SCAN+rVV10": 1.4, "r²SCAN": 1.3, "PBEsol": 1.1, "LDA": 1.1}, "r²SCAN+rVV10": {"anions'_mean_travel_against_the_cations_A": 0.703, "effective_charge_of_an_anion_over_that_travel_e": -1.99, "images": {"charge_switched_uC_per_cm2": [0.0, 7.5, 17.8, 30.6, 46.6, 64.3, 81.7, 97.3, 110.3, 120.6, 128.3], "energy_meV_per_formula_unit": [0.0, 7.7, 39.2, 85.4, 126.2, 142.0, 127.2, 88.1, 41.0, 9.4, 1.4], "largest_force_left_eV_per_A": 0.06}}, "top": {"r²SCAN+rVV10": {"a_b_c_A": [5.293, 4.997, 5.024], "volume_per_cation_site_A3": 33.22, "by_element": {"Ca": {"coordination": 5.3, "bond_A": 2.297, "bader_charge_e": 1.59}, "Hf": {"coordination": 6.2, "bond_A": 2.112, "bader_charge_e": 2.71}, "Zr": {"coordination": 6.0, "bond_A": 2.122, "bader_charge_e": 2.67}, "O": {"coordination": 3.1, "bond_A": 2.112, "bader_charge_e": -1.35}}, "mean_anion_shifts_from_fluorite_A": {"tetragonal_along_a": 0.34, "polar_along_c": 0.606, "antipolar_along_c": 0.606}}, "gap_eV": {"r²SCAN+rVV10": 3.86, "HSE06": 4.92}}}}, "easiest_uniform_route": {"r²SCAN+rVV10": "by the tetragonal structure", "r²SCAN": "by the tetragonal structure", "PBEsol": "by the tetragonal structure", "HSE06": "by the tetragonal structure"}, "lowest_free_path_found": {"search": "PET-MAD relaxed 14 paths, towards 3 reversed states. The one that was kept, by its r²SCAN+rVV10 top, began as the route across the cation planes, taken by single rows of oxygen. It has 8 high summits in PET-MAD, of which r²SCAN+rVV10 refined 1.", "barrier_meV_per_formula_unit": {"r²SCAN+rVV10": 27.0, "r²SCAN": 31.9, "PBEsol": 28.5, "LDA": 27.0, "HSE06": 37.7}, "PET-MAD": {"deepest_well_on_the_way_under_both_polar_states_meV_per_formula_unit": 15}, "r²SCAN+rVV10": {"barrier_eV_per_cell": 0.86, "barrier_over_the_lowest_uniform_one": 0.58, "rows_of_oxygen_at_the_top": {"under a fifth of the way": 2, "on their way": 2, "over four fifths of the way": 4}}, "top": {"r²SCAN+rVV10": {"a_b_c_A": [5.247, 5.008, 5.101], "volume_per_cation_site_A3": 33.51, "by_element": {"Ca": {"coordination": 5.7, "bond_A": 2.306, "bader_charge_e": 1.59}, "Hf": {"coordination": 6.5, "bond_A": 2.12, "bader_charge_e": 2.71}, "Zr": {"coordination": 6.6, "bond_A": 2.144, "bader_charge_e": 2.68}, "O": {"coordination": 3.3, "bond_A": 2.134, "bader_charge_e": -1.36}}, "mean_anion_shifts_from_fluorite_A": {"tetragonal_along_a": 0.326, "polar_along_c": 0.733, "antipolar_along_c": 0.732}}, "gap_eV": {"r²SCAN+rVV10": 4.03, "HSE06": 5.19}}}, "changes": {"from": "Hf0.5Zr0.5O2, stress-free", "the barrier to uniform reversal by the tetragonal structure, in meV per formula unit": {"r²SCAN+rVV10": -16.0, "r²SCAN": -14.6, "PBEsol": -15.7, "HSE06": -14.4, "methods_agree_on_the_sign": "yes"}, "the barrier to uniform reversal with the layers changing roles, in meV per formula unit": "Not compared, as the two cases' bands pass by different structures halfway.", "the barrier to uniform reversal across the cation planes, in meV per formula unit": {"r²SCAN+rVV10": -6.1, "r²SCAN": -10.6, "PBEsol": -10.2, "LDA": -5.9, "HSE06": -14.8, "methods_agree_on_the_sign": "yes"}, "the barrier on the lowest free path found, in meV per formula unit": {"r²SCAN+rVV10": -29.8, "r²SCAN": -29.5, "PBEsol": -27.8, "LDA": -28.9, "methods_agree_on_the_sign": "yes"}, "the polarisation that reverses by the tetragonal structure, in μC/cm²": {"r²SCAN+rVV10": -10.4, "r²SCAN": -9.8, "PBEsol": -10.1, "LDA": -11.3, "methods_agree_on_the_sign": "yes"}, "the polarisation that reverses across the cation planes, in μC/cm²": {"r²SCAN+rVV10": -3.2, "r²SCAN": -3.5, "PBEsol": -3.1, "LDA": -2.5, "methods_agree_on_the_sign": "yes"}}, "r²SCAN+rVV10_structure_at_the_top_by_the_tetragonal_structure": {"cell_A": [[10.43, 0.0, 0.0], [0.0, 10.166, 0.0], [0.0, 0.0, 10.197]], "fractional_positions": {"Ca": "0.9912 0.0081 0.0301; 0.2545 0.5053 0.2807", "Hf": "0.9934 0.0058 0.5342; 0.0064 0.2488 0.7773; 0.9922 0.4926 0.5141; 0.0143 0.7454 0.2830; 0.2399 0.2479 0.5311; 0.2430 0.7381 0.5276; 0.5071 0.2437 0.2851; 0.4973 0.2600 0.7770; 0.5060 0.5211 0.0209; 0.4929 0.5098 0.5238; 0.5115 0.7410 0.2781; 0.7412 0.0210 0.7638; 0.7343 0.2441 0.0269; 0.7407 0.2472 0.5229; 0.7389 0.7523 0.0329", "Zr": "0.0169 0.2397 0.2777; 0.9862 0.5122 0.0322; 0.0192 0.7300 0.7638; 0.2518 0.9989 0.2720; 0.2583 0.0012 0.7750; 0.2290 0.2378 0.0127; 0.2661 0.5092 0.7890; 0.2302 0.7472 0.0340; 0.4865 0.0128 0.0277; 0.4832 0.0080 0.5218; 0.5168 0.7548 0.7701; 0.7612 0.0106 0.2754; 0.7577 0.5059 0.2761; 0.7600 0.5075 0.7706; 0.7560 0.7553 0.5244", "O": "0.1403 0.1256 0.1546; 0.1074 0.1024 0.4007; 0.1399 0.1124 0.6494; 0.1115 0.1238 0.8949; 0.0976 0.3667 0.1183; 0.1541 0.3492 0.3862; 0.0771 0.3495 0.6192; 0.1610 0.3575 0.8621; 0.1275 0.6225 0.1486; 0.1071 0.6203 0.4113; 0.1481 0.6106 0.6564; 0.1159 0.6119 0.9019; 0.0976 0.8642 0.1486; 0.1753 0.8515 0.3790; 0.0938 0.8557 0.6232; 0.1454 0.8615 0.8774; 0.3843 0.1607 0.1481; 0.3545 0.1354 0.4042; 0.3902 0.1341 0.6547; 0.3543 0.1335 0.8973; 0.4153 0.3852 0.3891; 0.3400 0.3833 0.6461; 0.3989 0.3876 0.9132; 0.3914 0.6294 0.1440; 0.3736 0.6512 0.4060; 0.3986 0.6327 0.6533; 0.3672 0.6465 0.8990; 0.3272 0.9111 0.0999; 0.4253 0.9078 0.3482; 0.3409 0.8897 0.6143; 0.4253 0.9049 0.8569; 0.6329 0.1147 0.1472; 0.6118 0.1119 0.3986; 0.6319 0.1336 0.6460; 0.5995 0.1291 0.8950; 0.5633 0.3656 0.1327; 0.6678 0.3521 0.3709; 0.5879 0.3755 0.6355; 0.6555 0.3734 0.8815; 0.6408 0.6193 0.1494; 0.6132 0.6082 0.3978; 0.6514 0.6324 0.6466; 0.6168 0.6272 0.8958; 0.5728 0.8523 0.1129; 0.6695 0.8511 0.3672; 0.6010 0.8792 0.6265; 0.6862 0.8715 0.8773; 0.8756 0.1590 0.1525; 0.8623 0.1364 0.4015; 0.8859 0.1375 0.6452; 0.8483 0.1376 0.8890; 0.8207 0.4098 0.1031; 0.9155 0.3979 0.3554; 0.8304 0.3971 0.6117; 0.9163 0.4066 0.8617; 0.8871 0.6453 0.1522; 0.8587 0.6336 0.3992; 0.9015 0.6280 0.6415; 0.8671 0.6622 0.8952; 0.8285 0.8979 0.1249; 0.9127 0.8878 0.3905; 0.8534 0.8867 0.6569"}}, "run_times": ["tighter r²SCAN+rVV10 relaxations of the phases in our DFT code, 12 runs (94 atoms): 67 to 196 s each on 8 vCPUs (Intel Xeon).", "one route's r²SCAN+rVV10 relaxations and elastic bands in our DFT code, with starts and steps from PET-MAD, 4 runs (94 atoms): 747 to 1,480 s each on 4 vCPUs (AMD EPYC).", "a search for paths with PET-MAD, and its r²SCAN+rVV10 saddles in our DFT code (94 atoms): 1,031 s on 8 vCPUs (AMD EPYC).", "a search for paths with PET-MAD, and its r²SCAN+rVV10 saddles in our DFT code (94 atoms): 1,247 s on 16 vCPUs (AMD EPYC).", "r²SCAN+rVV10 single points in our DFT code, with a search for lower electronic states and Bader charges (94 atoms): 962 s on 16 vCPUs (AMD EPYC).", "the phases, bands and saddle relaxed again in r²SCAN, in our DFT code, with steps from PET-MAD (94 atoms): 2,121 s on 8 vCPUs (AMD EPYC).", "tighter r²SCAN relaxations of the phases in our DFT code (94 atoms): 490 s on 8 vCPUs (Intel Xeon).", "r²SCAN single points in our DFT code, with a search for lower electronic states (94 atoms): 473 s on 16 vCPUs (AMD EPYC).", "the phases, bands and saddle relaxed again in PBEsol, in our DFT code, with steps from PET-MAD (94 atoms): 1,608 s on 8 vCPUs (AMD EPYC).", "tighter PBEsol relaxations of the phases in our DFT code (94 atoms): 215 s on 8 vCPUs (Intel Xeon).", "PBEsol single points in our DFT code, with a search for lower electronic states (94 atoms): 110 s on 16 vCPUs (AMD EPYC).", "the phases, bands and saddle relaxed again in LDA, in our DFT code, with steps from PET-MAD (94 atoms): 1,763 s on 8 vCPUs (AMD EPYC).", "tighter LDA relaxations of the phases in our DFT code (94 atoms): 155 s on 8 vCPUs (Intel Xeon).", "LDA single points in our DFT code, with a search for lower electronic states (94 atoms): 90 s on 16 vCPUs (AMD EPYC).", "HSE06 single points in our DFT code, with a search for lower electronic states (94 atoms): 71 s on one H200.", "r²SCAN+rVV10 single points in our DFT code, with a search for lower electronic states and Berry phases (94 atoms): 1,607 s on 8 vCPUs (AMD EPYC).", "r²SCAN single points in our DFT code, with a search for lower electronic states and Berry phases (94 atoms): 1,287 s on 16 vCPUs (AMD EPYC).", "PBEsol single points in our DFT code, with a search for lower electronic states and Berry phases (94 atoms): 375 s on 16 vCPUs (AMD EPYC).", "LDA single points in our DFT code, with a search for lower electronic states and Berry phases (94 atoms): 406 s on 16 vCPUs (AMD EPYC).", "r²SCAN+rVV10 single points in our DFT code, with a search for lower electronic states, 2 runs (94 atoms): 143 to 146 s each on 8 vCPUs (AMD EPYC)."]}